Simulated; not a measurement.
{"formula": "BaPdO2", "space_group": "Cmcm", "property": "lattice thermal conductivity", "of": {"temperature_K": 300}, "method": {"name": "harmonic phonons by finite displacements in r²SCAN", "program": "Our DFT code for the forces and phonopy 4.13 for the interpolation, with our own scripts for the force constants and sums", "known_error": "In our tests of r²SCAN, 11 of 136 crystals with a measured structure had an imaginary mode, and in 7 crystals whose lowest mode was at 20i to 73i cm⁻¹, VASP's lay within 9 cm⁻¹ of it."}, "caution": "Some of these results are doubtful; see the notes after them.", "structure": {"cell": {"a": 5.855, "b": 9.1, "c": 5.294}, "sites": [["Ba", "4c", 0, 0.3467, 0.25], ["Pd", "4a", 0, 0, 0], ["O", "8g", 0.2305, 0.0857, 0.25]], "relaxed_in": "r²SCAN", "starting_structure": "a calculated one from the Alexandria database"}, "values": {"conductivity_W_per_m_K": null}, "ground_state": {"method": "r²SCAN", "program": "our DFT code", "energy_above_hull_meV_per_atom": 31, "magnetic_order": "none"}, "notes_on_the_results": {"notes": ["No conductivity was calculated, since the Boltzmann equation needs every phonon to be real.", "There are imaginary modes at 3 of the 6 wavevectors that were calculated. The lowest calculated mode is 55i cm⁻¹ at Γ. It has 50% of its kinetic energy on Ba, 36% on Pd and 14% on O, and moves the atoms mostly along c. O moves furthest. So the crystal would distort at 0 K, unless zero-point motion prevents it. Heat can make such a structure stable, which harmonic phonons can't show.", "The remaining notes are on the crystal's structure and ground state.", "The crystal lies 31 meV per atom above another structure of this formula, one from our own calculations in space group Pnma.", "In our tests on compounds of Rh, Ir, Pd, Pt or Au with oxygen or a halogen, so narrow a gap in r²SCAN was typically 45 to 65% narrower than HSE06's, which may itself be too wide."]}, "run_times": {"this_property": ["Our DFT code, r²SCAN single point, 11 runs (8 atoms, 6×6×6 k-mesh): 20 to 43 s each on 4 vCPUs (Intel Xeon), summing to 6.8 min.", "Our DFT code, r²SCAN single point, 28 runs (16 atoms, 108 k-points): 7 to 34 s each on 16 vCPUs, summing to 10 min.", "Our DFT code, r²SCAN DFPT permittivity and Born charges with their ground state (8 atoms, 180 k-points, further k-points of its own for the field's response): 78 s on 16 vCPUs (Intel Xeon).", "phonopy, phonon spectrum and thermal properties from given force constants (8 atoms): 2 s on 4 vCPUs (AMD EPYC).", "phonopy, phonon density of states from given force constants (8 atoms): 2 s on 4 vCPUs (AMD EPYC).", "Together these used 3.6 vCPU-hours."]}}